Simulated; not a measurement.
{"formula": "BaRuZnP", "space_group": "P4/nmm", "property": "electric field gradients and quadrupole couplings", "method": {"name": "r²SCAN", "program": "dft", "known_error": "In our tests on 74 crystals, 83 quadrupole couplings of various elements lay typically 10% from the measured ones, and within 25% four times in five, though small ones can be far off."}, "notes": ["The gradients are for atoms at rest. Vzz is the tensor's principal value of largest size. A coupling is the size of eQVzz/h, for the isotope's tabulated quadrupole moment Q (Stone, IAEA, INDC(NDS)-0833, 2021)."], "caution": "Some of these results are doubtful; see the notes after them.", "structure": {"origin_choice": 2, "cell": {"a": 4.005, "c": 11.932}, "sites": [["Ba", "2c", 0.25, 0.25, 0.2459], ["Ru", "2a", 0.75, 0.25, 0], ["Zn", "2b", 0.75, 0.25, 0.5], ["P", "2c", 0.25, 0.25, 0.9021]], "relaxed_in": "r²SCAN", "starting_structure": "a calculated one from the Alexandria database"}, "values": {"sites": {"Ba": {"Vzz_1e21_V_per_m2": -14.7, "asymmetry": 0.0, "isotope": "137Ba", "quadrupole_coupling_size_MHz": 83.7, "highest_NQR_line_MHz": 41.9}, "Ru": {"Vzz_1e21_V_per_m2": 6.04, "asymmetry": 0.0, "isotope": "101Ru", "quadrupole_coupling_size_MHz": 67.2, "highest_NQR_line_MHz": 20.2}, "Zn": {"Vzz_1e21_V_per_m2": 1.46, "asymmetry": 0.0, "Vzz_axis": "along c", "isotope": "67Zn", "quadrupole_coupling_size_MHz": 4.3, "highest_NQR_line_MHz": 1.29}, "P": {"Vzz_1e21_V_per_m2": -1.73, "asymmetry": 0.0}}}, "ground_state": {"method": "r²SCAN", "program": "dft", "energy_above_hull_meV_per_atom": 102, "magnetic_order": "none"}, "notes_on_the_results": {"notes": ["At Ba, Ru and P, a coarser mesh of k-points may change the gradient by up to a quarter, or by 0.04 × 10²¹ V/m² where it is small."]}, "run_times": {"this_property": ["r²SCAN single point with electric field gradients (8 atoms, 2,000 k-points): 15 s on 16 vCPUs (AMD EPYC).", "r²SCAN single point with electric field gradients (8 atoms, 968 k-points): 24 s on 4 vCPUs (AMD EPYC).", "Together these used 5.6 vCPU-minutes."]}}